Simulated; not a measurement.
{"formula": "NaFeO2", "space_group": "Pna2_1", "property": "relaxed structure and ground state", "method": {"name": "r²SCAN", "program": "ABINIT 10.8.3", "in_general": "The crystal is relaxed with density functional theory in ABINIT, a plane-wave PAW code, using r²SCAN, a meta-GGA functional, with spin. DFT starts from a learned potential's guess (PET-MAD or PET-OMat) where that lies near the starting structure, and from the starting structure too where the guess goes far. A few collinear magnetic orders are tried wherever a moment survives, and the relaxation keeps the starting symmetry unless such an order lowers it. All this is at 0 K, for perfectly ordered crystals, without zero-point energy, spin–orbit coupling, a Hubbard U or long-range dispersion forces. ABINIT's PAW files are the JTH set, which was made with PBE.", "caveats": ["With this program's PAW files, the formation energies of some oxides, nitrides and fluorides lay 0.04 to 0.07 eV per atom from another program's in tests."]}, "structure": {"cell": {"a": 5.68, "b": 7.083, "c": 5.385}, "sites": [["Na", "4a", 0.0775, 0.1225, 0], ["Fe", "4a", 0.0686, 0.6269, 0.013], ["O", "4a", 0.0436, 0.5876, 0.3536], ["O", "4a", 0.1147, 0.1624, 0.4322]], "relaxed_in": "r²SCAN", "starting_structure": "a measured one from the Crystallography Open Database", "before_relaxation": {"space_group": "Pna2_1", "cell": {"a": 5.672, "b": 7.136, "c": 5.377}, "sites": [["Na", "4a", 0.084, 0.151, 0], ["Fe", "4a", 0.062, 0.63, 0.011], ["O", "4a", 0.043, 0.584, 0.35], ["O", "4a", 0.12, 0.153, 0.438]]}}, "values": {"volume_Å3_per_atom": 13.54, "density_g_per_cm3": 3.4, "formation_energy_eV_per_atom": -1.784, "band_gap_eV": 2.66, "least_direct_gap_eV": 2.68, "magnetic_order": "antiferromagnetic", "net_spin_moment_μB_per_formula_unit": 0.0, "largest_atomic_spin_moment_μB": 3.49}, "measured": ["Measured at an unlisted temperature: a = 5.672 Å, b = 7.136 Å and c = 5.377 Å (Bertaut et al., Journal de physique, 1964; COD 1008191). The relaxed volume is 0.5% smaller. In the measured cell, the relaxed fractional coordinates put every atom within 0.21 Å of its measured place."], "notes_on_the_results": {"notes": ["Relaxed NaFeO₂: space group Pna2_1, 16 atoms in the primitive cell, 13.54 Å³ per atom, 3.40 g/cm³", "Neighbours: Na has 5 O (4 at 2.30 to 2.35 and 1 at 3.08 Å) [2 more O at 3.58 to 3.62 Å]. Fe has 4 O (2 at 1.86 and 2 at 1.87 Å) [FeO₄ tetrahedron]. O1 has 2 Fe at 1.86 Å (127° apart) and 2 Na at 2.30 and 2.31 Å. O2 has 2 Fe at 1.87 Å (126° apart) and 3 Na (1 at 2.32, 1 at 2.35 and 1 at 3.08 Å). The shortest Na–Fe distance is 3.27 Å, Na–Na 3.32 Å and Fe–Fe 3.33 Å.", "DFT ends in this structure both from the starting structure and from a learned potential's guess.", "Formation energy: −1.784 eV per atom, from bcc Na (space group Im-3m), ferromagnetic bcc Fe (space group Im-3m) and O₂ molecules.", "Magnetism: antiferromagnetic, with no net moment. Spins are opposed in all of the Fe–Fe pairs at 3.33 Å. The spins form alternating (010) layers, 1.8 Å apart. The moments within atomic spheres, whose radii are about 0.4 of each atom's shortest bond and so grow with it, are Fe ±3.49 μB.", "This is the lowest state found from 14 collinear starts. On the structure relaxed from parallel spins, rougher runs with fewer k-points give the states these energies in meV per Fe, by the share of Fe–Fe pairs that are opposed: this order (all at 3.33 Å, all at 3.36 Å and all at 6.13 Å), −380; all at 3.33 Å, half at 3.36 Å and half at 6.13 Å, −291; half at 3.33 Å, all at 3.36 Å and none at 6.13 Å, −290; half at 3.33 Å, all at 3.36 Å and all at 6.13 Å, −289; parallel, 0. With each relaxed and with the full k-points, this state lies 412 meV per Fe below parallel spins. The list leaves out further states, from −200 up.", "Band gap (r²SCAN): 2.66 eV, indirect, from the zone-boundary point k = (0, 0.5, 0.5) to the zone-boundary point k = (0.5, 0.5, 0.5). The least direct gap is 2.68 eV, at the zone-boundary point k = (0.5, 0.5, 0.5). Here k is in the reciprocal axes of the conventional cell."]}, "run_times": {"this_calculation": ["ABINIT, r²SCAN single point, 20 runs: from 2.8 min (16 atoms, 24 k-points, light settings) to 99 min (16 atoms, 24 k-points, spin-polarised, light settings) on 16 vCPUs, summing to 6.2 h.", "The learned potential PET-OMat, finite-difference Hessian to precondition DFT's relaxation, 3 runs (16 atoms): 7 to 8 s each on 4 vCPUs (AMD EPYC), summing to 23 s.", "ABINIT, r²SCAN relaxation, 3 runs (16 atoms, spin-polarised): from 12 min (24 k-points, 3 steps) to 46 min (3×3×3 k-mesh, 8 steps) on 16 vCPUs (AMD EPYC), summing to 83 min.", "ABINIT, r²SCAN single point with band energies (16 atoms, 96 k-points, bands at 132 k-points, spin-polarised): 24 min on 16 vCPUs (AMD EPYC).", "Together these used 129 vCPU-hours."]}}